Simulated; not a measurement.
{"title": "A matched pair for the selective deposition of SiO₂: SiH₂(NEt₂)₂, with no inhibitor, on Cu(111) and on SiOCH", "precursor": "SiH₂(NEt₂)₂ [bis(diethylamino)silane]", "series": ["Selective deposition: each precursor, with no inhibitor, on two surfaces. The first is bare Cu(111), and the second is methylated amorphous SiO₂ (a model of SiOCH), with 2.8 Si–CH₃ and 1.4 OH per nm²"], "method": "Plane-wave PAW DFT, on periodic slabs. Learned potentials quenched any glass and proposed the poses and paths, and r²SCAN+rVV10 refined the lowest, so it gives the structures, bond lengths and charges. The other functionals' energies are single points on those structures, with hybrids only where the slab has a gap. A lower pose or path may exist, and only a few sorts of first reaction were searched.", "known_errors": "Such calculations failed our test of whether they predict a measured selectivity. A kinetic rule, which we fixed beforehand, turned their energies into a call of growth on one surface, on the other, or with no selectivity. It was right for 22 of 50 published cases (44%), where always saying “no selectivity” is right for 25. Of the 25 selective cases it got 6 and had 3 backwards, and it called 9 of the other 25 selective. Where all the functionals agreed it was right for 19 of 38. On 24 further cases it got 11, as does that same guess. This tests the slabs, the energies and that rule together, and says nothing of any one energy's accuracy. The simpler comparisons of rates that are given here weren't tested themselves, and neither they nor the methods' agreement should be read as a forecast of whether or where a film grows. Each surface is one small, ideal patch, which is taken to stay as it is. A rate is that of the most reactive site that was found, however scarce, so a face with few such sites can seem as reactive as one with many. Steps, grain boundaries, dirt, later reactions, the precursor's decomposition in the gas and the growth of nuclei are left out, so a ratio of first steps' rates isn't a film's selectivity. This method's transition states missed our check against measurements: r²SCAN+rVV10 put 18 of 19, mostly of small molecules on silicon and metals, lower against the gas than experiments do, and was off by 0.38 eV on average (76% of their mean size, or 3.7 decades in a rate at 250 °C), and rev-vdW-DF2 by 0.30 eV (59%). A second check judged r²SCAN+rVV10's mean errors by pass marks that we fixed beforehand. Its measurements are mostly of small molecules, and its desorptions mostly of weakly bound ones, near 200 K. The 55 free-energy barriers to desorption from metals were 22% off, mostly too high, which passes, but is no better than guessing one value for all (rev-vdW-DF2 was 30% off, mostly too low, and misses). Without Au and Ag r²SCAN+rVV10's error is 32%, which would miss. The 31 on bare oxides and graphite were 18% off, which passes (rev-vdW-DF2 was 29% off, and misses). The 20 prefactors of desorption were 1.5 decades off, mostly too high, which only just passes, but is no better than guessing one value for all. The 16 free-energy barriers to a first reaction on metals were 26% off, mostly too low, which misses (rev-vdW-DF2 was 26% off, mostly too low, and misses). The 14 free-energy barriers to a layer's decomposition on metals were 51% off, mostly too high, which misses, and is no better than guessing one value for all (rev-vdW-DF2 was 50% off, and misses). The worst was four times too high, in a perfect layer that left its fragments no free site, and 3 more layers gave no value. The 10 chances that a precursor reacts at a collision were 4.2 decades off, too high in 8, which misses, and is no better than guessing one value for all (rev-vdW-DF2 was 4.0 decades off, too high in 8, and misses). About half of those references are our estimates from the dose that saturates a face, whereas the calculation is for its best site. The 12 chances that H₂ or CH₄ reacts at a collision with a metal were 1.6 decades off, too high in 12, which passes (rev-vdW-DF2 was 1.0 decades off, too high in 10, and passes). The 43 full layers' densities were 27% off, which misses. On metals the outcome was right for 42 of 43 molecules that react on heating, and 18 of 27 that leave whole, which misses. Another 5 of its slowest cases hadn't ended. No rate was checked for a precursor of Mo, Ru or Hf, on a native oxide, or for any precursor on a layer. The SiOCH slab may not be in its lowest form. ", "definitions": "Energies are electronic ones, in eV, with no zero-point term. A binding energy, a top and a reaction energy count from the surface and the molecule apart, and are negative where they lie lower. A reaction's top is its highest saddle, or what stands in for one, and its products may lie higher still. Its barrier is that top above the whole molecule's bound state, as it's given. No barrier was searched between that state and the gas or a path's start, so the desorption barrier is taken as the binding's size. A reaction's values are those of the site where its path was followed, and its product may lie lower at another. A table of the fastest reaction's rates takes each method's own fastest at each temperature. A star marks what is bound to the surface, and ·H a molecule or ligand that has taken up a hydrogen.", "rates": {"about": "Rates are by transition-state theory, from each named method's energies on r²SCAN+rVV10's structures, with a value for each temperature. The spread is the range of the methods' logarithms. rev-vdW-DF2 and optB88-vdW are close kin, so their agreement shows little. Gases are ideal, with their translation, rigid rotation, symmetry number and spin. Calculated vibrations are r²SCAN+rVV10's harmonic ones, of the whole molecule and of the surface's light atoms that it engages. A small imaginary one counts as real, and any under 50 cm⁻¹ is raised to that. Estimated vibrations come from a rule of ours, which turns a gas's rigid motions into soft vibrations and is fitted to calculated ones, so their prefactors are only typical ones. On 919 calculated states, most of them outside that fit, it misses the free energy's thermal part by 12% on average (about 13-fold in a rate at 280 °C), and by far more with bulky ligands, so it's shifted to match a like calculated state where there is one. Every site is taken to cover 0.2 nm², to match the calculated one, to ignore its neighbours and to trap each molecule that strikes it while it's empty. Desorption follows from that by detailed balance. “At once” marks a constant over kT/h, about 10¹³ s⁻¹, where this theory fails and no spread is given. A reaction's rate is how fast an unreacted site is converted for good, if that were its only reaction. A product can fall back until its by-product leaves, or until a further step uses it up, which is assumed to take a second. Only the time that a site spends unreacted is counted, so a rate can exceed that step's. An H atom that splits off an arriving molecule on a metal is assumed not to return. The rate includes the wait for a molecule, so it can't exceed the collisions, and methods that all reach that limit may still differ on the barrier. Tunnelling, other conformers and a weakly bound molecule's free gliding are left out, so the spread isn't the whole error. These are single steps on an ideal face, and not rates of growth.", "celsius": [150, 250, 350], "pressures_Pa": {"precursor": 10}}, "surfaces": {"Cu(111)": {"is": "bare Cu(111)", "work_function_eV": {"r²SCAN+rVV10": 4.94}}, "SiOCH": {"is": "methylated amorphous SiO₂ (a model of SiOCH), with 2.8 Si–CH₃ and 1.4 OH per nm²", "note": "This is one patch of 1.5 nm² of one glass, whose sites differ from each other and from other patches'. It has strained small rings, and hollows about 5 Å deep. Its methyls are all on top, where a real low-k film also has them inside, and often pores.", "slab's_band_edges_from_the_vacuum_eV": {"r²SCAN+rVV10": {"highest_filled": -7.73, "lowest_empty": -1.43}, "HSE06-D3(BJ)": {"highest_filled": -8.57, "lowest_empty": -1.24}}}}, "precursor_on_the_clean_surfaces": {"Cu(111)": {"cell": "1.48 nm², 108 atoms before the gas, 3×3 k-points and 510 eV", "whole_molecule": {"held_by": "2 bonds between its Si and the face's Cu, 2 bonds between its H and the face's Cu and 1 bond between its N and the face's Cu", "shortest_distances_Å": {"its Si to the face's Cu": 2.33, "its H to the face's Cu": 1.62, "its N to the face's Cu": 2.26}, "its_most_stretched_bond": "Si–H, by 11%", "bader_charge_of_the_bound_molecule_e": -0.02, "binding_energy_eV": {"r²SCAN+rVV10": -1.79, "rev-vdW-DF2": -1.2, "optB88-vdW": -1.2, "spread": "0.59 eV (33%)"}, "vibrations": "calculated", "desorption": {"log10_prefactor_per_second_at_250_C": 20.0, "log10_rate_constant_per_second": {"r²SCAN+rVV10": [-1.1, 3.0, 5.7], "rev-vdW-DF2": [6.0, 8.7, 10.5], "optB88-vdW": [6.0, 8.7, 10.5], "spread": [7.1, 5.7, 4.8]}}}, "fastest_reaction_by_r²SCAN+rVV10_at_250_C": {"equation": "SiH₂(NEt₂)₂ → SiH(NEt₂)₂* + H*", "doubts": ["Some of these results are doubtful; see the notes after them."], "sort": "scission of its Si–H bond", "lengths_at_its_top_Å": {"Si–H, parting": 1.99}, "bader_charge_of_the_gas's_atoms_at_its_end_e": -0.23, "barrier_eV": {"r²SCAN+rVV10": 0.08, "rev-vdW-DF2": 0.09, "optB88-vdW": 0.11, "spread": "0.03 eV"}, "top_eV": {"r²SCAN+rVV10": -1.71, "rev-vdW-DF2": -1.1, "optB88-vdW": -1.08, "spread": "0.63 eV (37%)"}, "reaction_energy_eV": {"r²SCAN+rVV10": -2.11, "rev-vdW-DF2": -1.47, "optB88-vdW": -1.47, "spread": "0.64 eV (30%)"}, "vibrations": "calculated", "log10_prefactor_per_second_at_250_C": 13.4, "notes_on_the_results": {"doubts": ["By r²SCAN+rVV10 at 250 °C its H could return within a second, so its rate holds only if that H is carried off.", "Its reaction energy is that of a lower form of the product, to which no way was calculated."]}}, "log10_rate_of_the_fastest_reaction_per_site_per_second": {"r²SCAN+rVV10": [4.3, 4.2, 4.2], "rev-vdW-DF2": [4.3, 4.2, 4.2], "optB88-vdW": [4.3, 4.2, 4.2], "spread": [0.0, 0.0, 0.0]}, "other_reactions": [{"equation": "SiH₂(NEt₂)₂ → C₈H₂₁N₂Si* + H*, by C–H scission", "r²SCAN+rVV10": {"top_eV": -0.75, "reaction_energy_eV": -0.99}}]}, "SiOCH": {"cell": "1.45 nm², 109 atoms before the gas, 1×1 k-points and 540 eV", "whole_molecule": {"held_by": "1 hydrogen bond between its N and the face's H", "shortest_distances_Å": {"its N to the face's H": 1.67}, "its_most_stretched_bond": "Si–N, by 3%", "bader_charge_of_the_bound_molecule_e": 0.08, "binding_energy_eV": {"r²SCAN+rVV10": -1.03, "rev-vdW-DF2": -0.96, "optB88-vdW": -1.29, "HSE06-D3(BJ)": -1.1, "ωB97M-V": -1.06, "spread": "0.33 eV (32%)"}, "vibrations": "calculated", "desorption": {"log10_prefactor_per_second_at_250_C": 19.5, "log10_rate_constant_per_second": {"r²SCAN+rVV10": [8.4, 10.5, 12.0], "rev-vdW-DF2": [9.3, 11.3, 12.6], "optB88-vdW": [5.3, 8.0, 9.9], "HSE06-D3(BJ)": [7.7, 9.9, 11.5], "ωB97M-V": [8.0, 10.3, 11.7], "spread": [4.0, 3.3, 2.7]}}}, "fastest_reaction_by_r²SCAN+rVV10_at_250_C": {"equation": "O–H* + SiH₂(NEt₂)₂ → O–SiH₂(NEt₂)* + HNEt₂", "sort": "exchange of its NEt₂ with the face's O–H", "lengths_at_its_top_Å": {"O–H, parting": 1.55, "H–N, forming": 1.07, "Si–O, forming": 2.54}, "barrier_eV": {"r²SCAN+rVV10": 0.44, "rev-vdW-DF2": 0.41, "optB88-vdW": 0.41, "HSE06-D3(BJ)": 0.47, "ωB97M-V": 0.42, "spread": "0.06 eV (14%)"}, "top_eV": {"r²SCAN+rVV10": -0.59, "rev-vdW-DF2": -0.55, "optB88-vdW": -0.88, "HSE06-D3(BJ)": -0.63, "ωB97M-V": -0.65, "spread": "0.33 eV (56%)"}, "reaction_energy_with_the_by_product_in_the_gas_eV": {"r²SCAN+rVV10": -0.96, "rev-vdW-DF2": -0.87, "optB88-vdW": -1.03, "HSE06-D3(BJ)": -1.03, "ωB97M-V": -1.0, "spread": "0.16 eV (17%)"}, "desorption_barrier_of_the_by_product_eV": {"r²SCAN+rVV10": 0.31, "rev-vdW-DF2": 0.23, "optB88-vdW": 0.43, "HSE06-D3(BJ)": 0.29, "ωB97M-V": 0.35, "spread": "0.20 eV (65%)"}, "vibrations": "calculated", "log10_prefactor_per_second_at_250_C": 12.0}, "log10_rate_of_the_fastest_reaction_per_site_per_second": {"r²SCAN+rVV10": [2.2, 1.1, 0.4], "rev-vdW-DF2": [1.7, 0.7, 0.0], "optB88-vdW": [4.3, 3.7, 2.7], "HSE06-D3(BJ)": [2.6, 1.5, 0.7], "ωB97M-V": [2.8, 1.6, 0.8], "spread": [2.6, 3.0, 2.7]}, "other_reactions": [{"equation": "O–H* + SiH₂(NEt₂)₂ → O–SiH(NEt₂)₂* + H₂", "r²SCAN+rVV10": {"top_eV": 0.53, "reaction_energy_with_the_by_product_in_the_gas_eV": -1.82}}]}}, "comparison": {"about": "These are calculated steps on ideal slabs, and no forecast of whether or where a film grows, even where the methods agree. A rule that we built on such steps called 22 of 50 published cases of selective deposition rightly (44%), where always saying “no selectivity” gets 25. What follows comes from the same states as the rates above. The precursor's uptake is how often an empty site gains it for at least a second. Where the bound molecule stays that long, every collision is assumed to count, less any that a calculated saddle before that state turns back. Otherwise it's the collisions times the chance of its likeliest reaction that leaves its central atom there. It has a range where a product can fall back or carry that atom off, or where the whole molecule, if it ignored its neighbours, would fill most sites but leaves within a second, as the further step that uses that state up takes a second or no time. Where r²SCAN+rVV10 has a by-product leave within that second, its calculated exit is the further step, and gives no range.", "log10_of_the_precursor's_uptake_on_Cu(111)_over_that_on_SiOCH": {"r²SCAN+rVV10": [2.1, 3.2, 3.9], "rev-vdW-DF2": [2.6, 3.5, 4.2], "optB88-vdW": [0.0, 0.5, 1.5], "spread": [2.6, 3.0, 2.7]}, "at_250_C": "By r²SCAN+rVV10, on Cu(111) the precursor is taken up by reacting (SiH₂(NEt₂)₂ → SiH(NEt₂)₂* + H*), at about 10^4 s⁻¹. On Cu(111) that holds only if the H that it loses doesn't return. On SiOCH the precursor is taken up by reacting (O–H* + SiH₂(NEt₂)₂ → O–SiH₂(NEt₂)* + HNEt₂), at about 10^1 s⁻¹. Its calculated uptake is at least tenfold faster on Cu(111) by r²SCAN+rVV10 and rev-vdW-DF2, but within tenfold on the two by optB88-vdW. It's over 1 s⁻¹ on both by all 3 methods."}, "run_times": {"about": "Measured hours of all the calculations that this pair draws on, most of which other records share. A card is a GPU.", "programs": ["dft", "dft", "PET-MAD-S 1.6.0", "simple-dftd3 1.7"], "r²SCAN+rVV10": {"core_hours": 835.63}, "rev-vdW-DF2": {"core_hours": 79.45}, "optB88-vdW": {"core_hours": 58.48}, "HSE06-D3(BJ)": {"core_hours": 26.6, "card_hours": 0.01}, "ωB97M-V": {"core_hours": 47.98, "card_hours": 0.01}, "searches, and other runs": {"core_hours": 169.75, "card_hours": 0.06}}}